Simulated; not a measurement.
{"formula": "MgFe4(PO4)4", "space_group": "P-1", "property": "band gap", "method": {"name": "HSE06, without phonons or spin–orbit coupling", "program": "dft", "known_error": "In our tests on 44 magnetic insulators of 3d metals, HSE06 missed the measured gap, mostly an edge of absorption, by 0.7 eV on average, and was usually too wide."}, "notes": ["Coordinates of k are in the reciprocal axes of the conventional cell.", "The remaining notes are on the crystal's structure and ground state.", "r²SCAN+U can choose the wrong magnetic order, or give one to a crystal that really has none."], "structure": {"cell": {"a": 4.813, "b": 5.899, "c": 10.027, "alpha": 89.83, "beta": 92.9, "gamma": 90.48}, "sites": [["Mg", "1a", 0, 0, 0], ["Fe", "2i", 0.0336, 0.2556, 0.2912], ["Fe", "2i", 0.4772, 0.2542, 0.7634], ["P", "2i", 0.0885, 0.7538, 0.4086], ["P", "2i", 0.4084, 0.7525, 0.9023], ["O", "2i", 0.1869, 0.7522, 0.5561], ["O", "2i", 0.2159, 0.5459, 0.3348], ["O", "2i", 0.219, 0.9603, 0.3342], ["O", "2i", 0.2236, 0.2479, 0.605], ["O", "2i", 0.2419, 0.9593, 0.8381], ["O", "2i", 0.2765, 0.2283, 0.1098], ["O", "2i", 0.2718, 0.5558, 0.8231], ["O", "2i", 0.3201, 0.7577, 0.0475]], "relaxed_in": "r²SCAN+U (U = 2.5 eV on Fe)", "starting_structure": "a calculated one from the Materials Project"}, "values": {"band_gap_eV": 1.27, "gap_type": "direct", "valence_top_at": "zone-boundary point k = (0, 0.5, 0)", "conduction_bottom_at": "zone-boundary point k = (0, 0.5, 0)", "least_direct_gap_eV": 1.27, "sizes_of_the_largest_moments_within_atomic_spheres_μB": {"Fe": 3.98, "O": 0.12}}, "ground_state": {"method": "r²SCAN+U", "program": "dft", "energy_above_hull_meV_per_atom": 45, "band_gap_eV": 0.74, "magnetic_order": "antiferromagnetic"}, "notes_on_the_results": {"notes": ["The conduction bands are as low at Γ, to within 0.01 eV."]}, "run_times": {"this_property": ["HSE06 single point with band energies (25 atoms, 24 k-points, bands at 4 k-points, spin-polarised): 2.2 min on 16 vCPUs (Intel Xeon)."]}}